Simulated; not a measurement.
{"what": "Modifying a surface, as before an etch: added HBr, on bare Ge(100), with buckled dimers (p(2×2))", "coverage": "8 HBr molecules in the cell, which is 6.3 per nm², or 1 for each (1×1) cell of the unreconstructed face", "series": "The coverage changes, through 1, 2, 4, 6 and 8 in the cell.", "method": "Plane-wave PAW DFT in our DFT code, with a smooth cutoff centred on 570 eV, a Γ-centred 3×3 mesh, a dipole correction, and Gaussian smearing of 0.02 eV, extrapolated to zero. Slabs and gases were relaxed in r²SCAN+rVV10. RPBE, rev-vdW-DF2 and HSE06 are single points on the r²SCAN+rVV10 structures and lattice, and of those only rev-vdW-DF2 has dispersion. The cell keeps the untreated lattice, so a modified layer can be strained. Energies have no zero-point, thermal or spin–orbit terms, and none is a barrier. Each slab's energy had a search for lower electronic states, spin-polarised ones included (a lighter one in HSE06). Each gas is the lowest of a few shapes, in each functional's own lowest spin, which needn't be the measured ground state.", "starting_surface": "Ge₅₆H₁₆, over 128.0 Å². The slab was cut from the bulk crystal, with 7 atomic layers and an H-capped back. The lowest 2 layers and their H are held. The p(2×2) buckling stands in for the real face's closely related c(4×2).", "search": "Basin hopping with short anneals, on the learned potentials PET-MAD-XS and PET-MAD-S (1.6), which have no spin, tried 18,378 structures, with the added atoms on the surface, in its bonds and beneath it. From the lowest, 400 more were tried on another learned potential. The lowest structures on like materials and with other added elements were also tried here, first on a learned potential. The surface's own atoms could move, but none was added or lost. A structure didn't count if a molecule had come off (but for a hydride that hydrogen bonds hold), if two like added atoms had bonded, if one lay among the held atoms, or if it stood over 6 Å above the starting top. DFT calculated 20 of them and relaxed 18, with PET-MAD-S choosing the optimiser's steps. The lowest in this cell needn't be the real surface's form, nor one that it can reach.", "known_errors": "This kind's check against measurements passed for structures, and missed for energies and levels. In r²SCAN+rVV10, 25 bond lengths of adatoms on metals, Si and Ge were off by a mean 1.3% (0.03 Å), and the commonest site was right in all 30 layers, though for I on Ni(100) the lowest structure was a rebuilt one, and not the measured overlayer. It overbound H, O, Cl and I on metals by a mean 12% of the bond to the free atom (0.41 eV in 14 cases, against a mark of 8%), and by 28% in the four with a halogen. On those 14, rev-vdW-DF2 erred by 12% and RPBE by 5%. They take the lowest calculated coverage, which can be below the measured one. In r²SCAN+rVV10, eight changes of a work function, ionisation energy or electron affinity were off by a mean 38% (0.51 eV, against a mark of 25%), and 11 of 12 measured signs were right. The largest error was 87% (2.6 eV), for O on diamond, where the search found a rebuilt layer that the real surface needn't have. No binding energy was checked on a semiconductor. Against nine measured enthalpies of reactions among main-group gases, the bare electronic energies were off by a mean 2% (0.16 eV) in r²SCAN+rVV10, 8% in RPBE, 5% in rev-vdW-DF2 and 2% in HSE06. Against four of tungsten's fluorides, which also lack spin–orbit coupling, r²SCAN+rVV10 overbound by a mean 7% (0.9 eV). Removal energies haven't been checked against measurements, and aren't etch rates. They can jump by several eV between coverages, with how well the hole heals. Of about 1,600 whose remaining atoms another calculation also reached, a fifth were over 10% lower with the rest in its lowest known form. RPBE's removal energies can be far below the others'. In one test each on Si, TiN and HfO₂, relaxing the slabs in RPBE at its own volume raised them by 1, 5 and 19% (up to 0.65 eV), which closed under a fifth of that difference. A second search, twice as hard and from another seed, ended over 0.05 eV a cell above or below the first in 3 of 78 plain overlayers, and in 33 of 76 rebuilt layers. Those 33 differed by a median 3% of the mean reaction energy (0.04 eV), and four by over 10%. On the same structures and one k-point, VASP differed from our DFT code by a mean 0.7% in both 173 reaction energies (0.01 eV) and 100 removal energies (0.03 eV). Lower structures can still have been missed. A rebuilt layer's shift of levels depends on the structure that its search ended in, which all the methods share. In 76 such layers a second search moved it by a mean 22% (0.24 eV) in r²SCAN+rVV10, and by up to 2 eV, with a change of sign. It moved 78 plain overlayers' shifts by a mean 4%, and seven of those by 0.05 to 0.5 eV.", "lowest_structure_in_r²SCAN+rVV10": "Back bonds broken in the cell: 6. Added atoms that lie beneath a neighbour: 0. Atoms other than H, N, O, S and halogens that lie over 1.2 Å from the starting places that they best match: 2 Ge (up to 4.7 Å; 2 lifted by over 1.5 Å, and at most 2.9). Still whole: 0 of the 8 HBr. New bonds among the surface's own atoms: 2 Ge–Ge.", "reaction_energies_eV (negative is downhill)": [{"reaction": "HBr(g) → HBr(surface, split or whole)", "mean_from_the_starting_surface": {"r²SCAN+rVV10": -1.4, "RPBE": -0.75, "rev-vdW-DF2": -1.15, "HSE06": -1.13}, "methods_on_its_sign": "they agree", "mean_from_6_to_8_in_the_cell": {"r²SCAN+rVV10": -0.58, "RPBE": -0.08, "rev-vdW-DF2": -0.48, "HSE06": -0.32}}], "taking_off_an_atom": {"about": "The energy to take one atom of the surface into the gas, alone or with ligands from within 5 Å. PET-MAD-S ranked up to 12 unlike atoms that have enough within that reach, mostly with only their own and the nearest others, and DFT relaxed what the easiest of those left behind. That had no further search, so each value is an upper bound on its reaction's energy in this cell. A lone atom was taken from a modified site. Bonds and moves are net changes, since a like atom can drop into the hole. Only these products were tried.", "from_this_surface": [{"leaves_as": "GeH₂Br(g)", "its_unpaired_electrons_in_r²SCAN+rVV10": 1, "energy_eV": {"r²SCAN+rVV10": 2.51, "RPBE": 1.55, "rev-vdW-DF2": 2.32, "HSE06": 2.16}, "methods_on_the_sign": "they agree", "bonds_cut": {"Ge–H": 2, "Ge–Ge": 1}, "net_bonds_gained_by_the_rest": {"Ge–H": 1}, "its_ligands": "It had 3 of its 3 ligands, but by the net change it left 1 of those behind, and took 1 from other atoms.", "atoms_tried": 7, "largest_move_of_the_rest_Å": 2.11}, {"leaves_as": "GeBr₂(g)", "its_unpaired_electrons_in_r²SCAN+rVV10": 0, "energy_eV": {"r²SCAN+rVV10": 1.91, "RPBE": 0.57, "rev-vdW-DF2": 1.34, "HSE06": 1.4}, "methods_on_the_sign": "they agree", "bonds_cut": {"Ge–Ge": 1, "Ge–H": 2, "Ge–Br": 1}, "net_bonds_gained_by_the_rest": {"Ge–H": 3, "Ge–Ge": -1}, "its_ligands": "It had 1 of its 2 ligands, and took 1 from other atoms.", "atoms_tried": 7, "largest_move_of_the_rest_Å": 3.0}, {"leaves_as": "GeBr₄(g)", "its_unpaired_electrons_in_r²SCAN+rVV10": 0, "energy_eV": {"r²SCAN+rVV10": 3.74, "RPBE": 1.95, "rev-vdW-DF2": 3.31, "HSE06": 2.98}, "methods_on_the_sign": "they agree", "bonds_cut": {"Ge–H": 2, "Ge–Ge": 1, "Ge–Br": 3}, "net_bonds_gained_by_the_rest": {"Ge–H": 3, "Ge–Ge": -1}, "its_ligands": "It had 1 of its 4 ligands, and took 3 from other atoms.", "atoms_tried": 4, "largest_move_of_the_rest_Å": 3.0}], "from_the_starting_surface": [{"leaves_as": "Ge(g)", "its_unpaired_electrons_in_r²SCAN+rVV10": 2, "energy_eV": {"r²SCAN+rVV10": 5.17, "RPBE": 4.04, "rev-vdW-DF2": 4.58, "HSE06": 4.93}, "methods_on_the_sign": "they agree", "bonds_cut": {"Ge–Ge": 3}, "atoms_tried": 4, "largest_move_of_the_rest_Å": 0.74}]}, "the_modified_layer": {"about": "All in r²SCAN+rVV10, as means over each group. For the surface's own atoms, two numbers are the values before and after the modification. Bonds are judged by distance. A back bond joins two of the starting surface's atoms, other than H and terminal groups, and counts as broken once it's 25% longer or another atom has gone into it. ICOHP (more negative for a stronger covalent bond, and not a bond energy) and the bond order ICOBI come from our DFT code's own, still provisional projection, and compare only between bonds of the same elements. Bader's charges are left out where their basins are in doubt. Löwdin's depend on the projection, and show only trends.", "added_atoms": [{"atoms": "8 Br, bonded to 1 Ge", "height_over_those_Å": 1.53, "Bader_charge_e": -0.45, "Löwdin_charge_e": -0.18, "Br–Ge": {"length_Å": 2.323, "ICOHP_eV": -5.66, "ICOBI": 0.9}}, {"atoms": "8 H, bonded to 1 Ge", "height_over_those_Å": 0.64, "Bader_charge_e": -0.27, "Löwdin_charge_e": -0.01, "H–Ge": {"length_Å": 1.522, "ICOHP_eV": -6.12, "ICOBI": 0.91}}], "lowest_and_highest_added_atom_over_the_starting_top_Å": [-0.83, 3.12], "mean_distance_to_the_nearest_like_added_atom_Å": {"H": 2.12, "Br": 3.84}, "the_surface's_atoms": [{"atoms": "2 Ge, bonded to 1 Br of the added atoms", "rise_Å": 0.41, "Bader_charge_e": [0.03, 0.4], "change_of_Löwdin_charge_e": 0.05, "back_bonds_an_atom": {"before": 3.0, "kept": 3.0}, "kept_back_bonds": {"to": "Ge", "length_Å": [2.471, 2.47], "ICOHP_eV": [-5.13, -5.01], "ICOBI": [0.932, 0.85]}}, {"atoms": "2 Ge, bonded to 2 Br of the added atoms", "rise_Å": -0.35, "Bader_charge_e": [0.1, 0.74], "change_of_Löwdin_charge_e": 0.52, "back_bonds_an_atom": {"before": 3.0, "kept": 2.0, "broken": 1.0}, "kept_back_bonds": {"to": "Ge", "length_Å": [2.527, 2.444], "ICOHP_eV": [-4.56, -5.23], "ICOBI": [0.847, 0.848]}}, {"atoms": "2 lifted Ge, bonded to 1 Br and 2 H of the added atoms", "rise_Å": 2.84, "Bader_charge_e": [0.03, 1.1], "change_of_Löwdin_charge_e": 0.27, "back_bonds_an_atom": {"before": 3.0, "kept": 0.0, "broken": 3.0, "new": {"Ge": 1.0}}}, {"atoms": "4 Ge, bonded to 1 H of the added atoms", "rise_Å": -0.06, "Bader_charge_e": [-0.06, 0.32], "change_of_Löwdin_charge_e": 0.1, "back_bonds_an_atom": {"before": 4.0, "kept": 3.0, "broken": 1.0}, "kept_back_bonds": {"to": "Ge", "length_Å": [2.501, 2.439], "ICOHP_eV": [-4.71, -5.27], "ICOBI": [0.833, 0.899]}}], "broken_back_bonds_in_the_cell": 6}, "levels_eV": {"about": "The edges are the highest filled and lowest empty levels on the mesh, from the vacuum over the top face. The whole slab's are often states of its untreated back, so the upper half's take only levels with a third or more of their weight above about the starting slab's middle, and can jump by 1 eV or more as a level crosses that share. They are a thin slab's, which may be surface states, and aren't the bulk's ionisation energy or electron affinity.", "edges": {"r²SCAN+rVV10": {"before": {"whole_slab": [-4.97, -4.65], "upper_half": [-4.97, -4.65]}, "after": {"whole_slab": [-6.02, -4.55], "upper_half": [-6.02, -4.55]}}, "HSE06": {"before": {"whole_slab": [-5.07, -4.41], "upper_half": [-5.07, -4.41]}, "after": {"whole_slab": [-6.25, -4.37], "upper_half": [-6.25, -4.37]}}}, "rise_of_the_vacuum_level_over_the_held_atoms'_potential": {"r²SCAN+rVV10": 0.91, "RPBE": 0.95, "rev-vdW-DF2": 0.96, "HSE06": 1.02}}, "other_structures": {"others_that_r²SCAN+rVV10_relaxed_to_within_0.01_to_0.2_eV_a_cell": 3}, "structure": {"about": "Relaxed in r²SCAN+rVV10, in Cartesian Å, and without its 48 deepest atoms.", "cell": [[11.313, 0.0, 0.0], [0.0, 11.313, 0.0], [0.0, 0.0, 29.0]], "added": ["Br 9.50 9.74 14.79", "Br 3.84 4.08 14.79", "H 2.95 1.14 14.37", "H 8.60 6.79 14.37", "H 6.82 8.49 13.79", "H 1.16 2.83 13.79", "Br 5.81 11.31 13.40", "Br 0.15 5.65 13.40", "Br 7.18 4.14 12.81", "Br 1.52 9.80 12.81", "Br 9.77 1.54 12.69", "Br 4.12 7.19 12.69", "H 5.07 5.02 10.93", "H 10.73 10.67 10.93", "H 0.63 0.54 10.85", "H 6.29 6.20 10.85"], "others": ["Ge 2.63 2.46 13.69", "Ge 8.28 8.11 13.69", "Ge 8.96 7.97 11.36", "Ge 3.31 2.31 11.36", "Ge 8.46 2.88 11.32", "Ge 2.80 8.54 11.32", "Ge 5.11 0.57 11.26", "Ge 10.77 6.23 11.26", "Ge 4.21 4.14 10.03", "Ge 9.87 9.79 10.03", "Ge 9.90 4.32 9.98", "Ge 4.24 9.98 9.98", "Ge 1.34 7.10 9.98", "Ge 7.00 1.45 9.98", "Ge 7.18 7.07 9.98", "Ge 1.53 1.41 9.98", "Ge 2.80 5.61 8.67", "Ge 8.45 11.27 8.67", "Ge 0.05 2.85 8.65", "Ge 5.71 8.51 8.65", "Ge 5.66 2.88 8.52", "Ge 0.01 8.54 8.52", "Ge 2.80 11.28 8.50", "Ge 8.46 5.63 8.50"]}, "run_times": ["r²SCAN+rVV10 relaxation of the starting surface in our DFT code, with other functionals' single points (72 atoms): 644 s on 16 vCPUs (AMD EPYC).", "r²SCAN+rVV10 relaxations of a gas in our DFT code, with other functionals' single points, 5 runs (1 to 5 atoms): 87 to 404 s each on 8 vCPUs (AMD EPYC).", "r²SCAN+rVV10 relaxations with the treatment undone, in our DFT code (72 atoms): 893 s on 16 vCPUs (AMD EPYC 9755).", "r²SCAN+rVV10 relaxations of the surfaces that products leave behind, in our DFT code, with other functionals' single points, 3 runs (71 to 84 atoms): 2,861 to 13,355 s each on 16 vCPUs (AMD EPYC, Intel Xeon, Intel Xeon Platinum 8259CL).", "HSE06 single points in our DFT code, from r²SCAN+rVV10's states (71 atoms): 132 s on one H200.", "basin hopping on the learned potentials PET-MAD-XS and PET-MAD-S (1.6), 2 runs (88 atoms): 1,571 to 1,594 s each on 16 vCPUs (AMD EPYC, Intel Xeon).", "random changes to structures, with no calculation, 2 runs: 4 s each on 4 vCPUs (Intel Xeon).", "relaxations with a learned potential, and not DFT, 5 runs (88 atoms): 1 to 12 s each on one shared H100.", "r²SCAN+rVV10 relaxations of a coverage's candidates in our DFT code, with other functionals' single points (88 atoms): 3,836 s on 16 vCPUs (Intel Xeon).", "HSE06 single points in our DFT code, from r²SCAN+rVV10's states (83 atoms): 9,548 s on 32 vCPUs (Intel Xeon).", "HSE06 single points in our DFT code, from r²SCAN+rVV10's states (84 atoms): 70 s on one H100."]}